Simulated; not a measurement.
{"formula": "MgCu2", "space_group": "Fd-3m", "property": "surface energy and work function", "of": {"face": "(1 1 1)", "terminations": ["half a plane of Mg, with Cu at 0.50 Å beneath it as cut", "half a plane of Mg, with 3 Cu at 1.51 Å beneath it as cut"]}, "method": {"name": "r²SCAN on a slab", "program": "dft", "known_error": "In our r²SCAN tests, work functions were 0.2 eV too low on average and up to 0.7 (37 faces of 16 crystals), and five elements' mean surface energies within 21% of measurement; compounds' are untested."}, "notes": ["The surface stress is rough: in our test on one face of a metal, it went from 0.8 to 1.9 N/m with the mesh and the thickness.", "The cut leaves half of one plane on each side, and a face that ends in a whole plane can have very different values.", "The cut breaks 42.9 Mg–Cu (2.88 Å), 14.3 Cu–Cu (2.46 Å) and 9.5 Mg–Mg (3.01 Å) bonds per nm², for the two new faces together.", "The slab's two sides differ, so its energy and stress are their means, and any pair of numbers is in the order of the terminations.", "The slab is bare and stoichiometric. A learned potential (PET-OMat) chose its cut and starting positions, from which r²SCAN relaxed it, with its middle held. A reconstruction may have been missed, and no other thickness was tried."], "values": {"mean_surface_energy_J_per_m2": 1.43, "work_function_eV": [3.88, 3.74], "mean_tensile_surface_stress_averaged_over_directions_N_per_m": 0.8, "outer_atoms_move_out_from_slab_middle_A": [{"Mg": -0.13}, {"Mg": -0.21}]}, "structure": {"origin_choice": 2, "cell": {"a": 6.958}, "sites": [["Mg", "8a", 0.125, 0.125, 0.125], ["Cu", "16d", 0.5, 0.5, 0.5]], "relaxed_in": "r²SCAN", "starting_structure": "a measured one from the Crystallography Open Database", "slab": {"atoms": 48, "thickness_A": 16.1, "surface_cell": {"a": 4.92, "b": 8.52, "gamma": 90.0}}}, "ground_state": {"method": "r²SCAN", "program": "dft", "energy_above_hull_meV_per_atom": 0, "magnetic_order": "none"}, "notes_on_the_results": {"notes": ["Another cut of this face gives 1.41 J/m², as the mean of its two sides.", "Another cut of this face gives 1.46 J/m²."]}, "run_times": {"this_property": ["The learned potential PET-OMat, first guess at the structure, which DFT may not use (6 atoms): 11 s on 4 vCPUs (AMD EPYC).", "The learned potential PET-OMat, screening and relaxations of candidate slabs, 3 runs (at most 112 atoms): from 37 s (1 face) to 1.7 min (7 faces) on 16 vCPUs (Intel Xeon), summing to 3.1 min.", "r²SCAN relaxation in a fixed cell, 8 runs (cell with vacuum, 4 steps): from 23 s (24 atoms, 64 k-points) to 1.9 min (48 atoms, 40 k-points) on 16 vCPUs, summing to 8.8 min.", "r²SCAN single point, 11 runs: from 24 s (12 atoms, 1,216 k-points) to 2.7 min (48 atoms, 77 k-points, cell with vacuum) on 16 vCPUs, summing to 11 min.", "r²SCAN single point, 3 runs (6 atoms): from 41 s (2,057 k-points) to 76 s (2,376 k-points) on 4 vCPUs (AMD EPYC), summing to 2.7 min.", "Together these used 6.3 vCPU-hours.", "These runs were for 8 cuts of its faces together."]}}